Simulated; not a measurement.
{"formula": "NbI5", "space_group": "P-1", "property": "orbital make-up of the electronic states", "method": {"name": "r²SCAN+rVV10, with Löwdin's projections of the states", "program": "our DFT code", "known_error": "In our tests on 61 crystals, our DFT code and VASP agreed within 0.05 eV on a centre and 1 point on a share nine times in ten, but another choice of orbitals often changes a share by 10 to 60% of itself, and typically moves a centre by 0.1 eV, or by 0.3 for an early metal's d and 0.7 for a metal's p."}, "notes": ["Our DFT code projects the states on free atoms' orbitals, made orthogonal by Löwdin's method, and our own script averages over energy, so counts and shares are approximate.", "A shell's centre is the mean energy of the middle 80% of its filled states, over all its element's atoms, and its marks are the means around their 10% and 90% points. Its count includes its share of the bonds, so a formally empty shell has one too.", "Energies are from the valence-band top, and states are counted down to −17 eV. A shell may have gaps between its marks, so its centre is a mean and needn't be a level. Weight in a distant band can pull a mark far out, and the centre too.", "The shares of the highest filled and the lowest empty state are means over any states that are degenerate with them. Those within 0.3 eV can differ, since a flatter band nearby can outweigh that state.", "The rest of the states lies in shells that aren't named, such as most elements' outer s, or in no orbital, as between the atoms. Most metals' empty p shells aren't projected on, so their neighbours' counts and shares take in part of that weight.", "These states are calculated without spin–orbit coupling, which would split I 5p.", "The remaining notes are on the crystal's structure and ground state.", "With spin–orbit coupling a gap in r²SCAN+rVV10 is usually too narrow, so it needn't be nearer the real one than the gap without."], "caution": "The crystal's structure or ground state is in some doubt; see the notes after the results.", "values": {"filled_shells": {"Nb 4d": {"electrons_per_atom": 3.9, "centre_eV": null, "lower_mark_eV": null, "upper_mark_eV": -1.3}, "I 5p": {"electrons_per_atom": 5.1, "centre_eV": -1.96, "lower_mark_eV": -3.7, "upper_mark_eV": -0.4}}, "shares_within_0.3_eV_of_the_valence_band_top_percent": {"I 5p": 96, "Nb 4d": 3, "the rest": 1}, "shares_within_0.3_eV_of_the_conduction_band_bottom_percent": {"Nb 4d": 69, "I 5p": 29, "the rest": 3}, "shares_of_the_highest_filled_state_percent": {"I 5p": 97, "Nb 4d": 2, "the rest": 1}, "shares_of_the_lowest_empty_state_percent": {"Nb 4d": 74, "I 5p": 23, "the rest": 3}}, "structure": {"cell": {"a": 7.031, "b": 7.623, "c": 10.353, "alpha": 108.98, "beta": 90.95, "gamma": 116.28}, "sites": [["Nb", "2i", 0.1069, 0.2231, 0.2236], ["I", "2i", 0.0759, 0.8129, 0.558], ["I", "2i", 0.1272, 0.6113, 0.85], ["I", "2i", 0.2479, 0.1897, 0.9542], ["I", "2i", 0.3167, 0.0052, 0.2507], ["I", "2i", 0.4606, 0.592, 0.3369]], "relaxed_in": "r²SCAN+rVV10", "starting_structure": "a measured one from the Crystallography Open Database"}, "ground_state": {"method": "r²SCAN+rVV10", "program": "our DFT code", "energy_above_hull_meV_per_atom": 0, "magnetic_order": "none"}, "notes_on_the_results": {"notes": ["Part of Nb 4d lies far down, among the s bands, which pull its lower mark down to −7.0 eV, and can pull its centre too, which comes out at −2.88 eV, so neither is given as a value.", "The remaining notes are on the crystal's structure and ground state.", "In our tests on crystals of molecules, so narrow a gap in r²SCAN+rVV10 was typically 25 to 40% narrower than HSE06's."]}, "run_times": {"this_property": ["Our DFT code, r²SCAN+rVV10 single point with density of states (12 atoms, 75 k-points, 486-point k-mesh for the density of states): 89 s on 16 vCPUs (AMD EPYC)."]}}